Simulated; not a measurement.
{"film": "amorphous In–Zn oxide (In:Zn = 1:5)", "defect": "one added H", "method": "Plane-wave PAW DFT in VASP 6.6.1, with the potentials In_d, Ga_d_GW, Zn, O and H, at 450 eV, in a periodic amorphous cell of about 72 metal atoms, made self-consistent at the one k-point (¼, ¼, ¼). Each run begins with a rough one in PBEsol, which in a charged cell gives a BRMIX warning, as it starts from neutral atoms. Every run is a single point at a structure that r²SCAN relaxed in our DFT code, in a cell that a learned potential had quenched. A defect's structure is a minimum from a search about one site. It needn't be the lowest there, nor its charge the stable one. The cell has one defect for about 100 O, and a uniform background cancels any charge. Its O are matched to the perfect film's by the least movement, which also names any vacant site, and a distance from the defect is from the nearest of that site and its H. The O K edge is the absorption of X-rays by one O's 1s electron, in the dipole approximation, as the mean of three polarisations. The cell is made self-consistent, without spin, with a whole 1s electron or half of one taken from that O and from the cell, in the meta-GGA r²SCAN or LAK. With that density held, the empty levels are found at four special k-points. A line's energy is its level, plus the cost in total energy of the whole hole in the same functional, plus one constant for each method, which puts crystalline ZnO's highest peak at 537.6 eV, the median of seven published spectra, which span 1.1 eV. Lines are Gaussians, 1 eV wide at half height, and there are no vibrations or excitations of a second electron. Everything is for 528 to 548 eV. The edge is where the cross-section first reaches 0.25 Mb, the mean energy is weighted by it, and a peak is a maximum that stands out by 3% of the highest. An initial-state shift is the depth of r²SCAN's 1s level with no hole, less the mean in the perfect cell. For that, the levels of the half of the atoms that lie furthest from the defect are aligned with the perfect cell's. The O is the hydroxyl's, or at a vacancy the one within 4 Å whose level the vacancy changes most, up or down. It's compared with the O at the same site of the perfect film. A film's spectrum would be the mean over all its O. The initial-state shifts aren't corrected for the charged defect's periodic images or background. In, Ga and Zn count as bonded to O within 2.65, 2.35 and 2.5 Å, and to H within 2.45, 2.2 and 2.25, and H to O within 1.3.", "film's_making": "The film is modelled by 6 cubic, periodic and stoichiometric cells of 150 atoms, with no surface and no hydrogen of their own. A learned potential cooled each from a melt, at 30 K/ps from 1,900 to 700 K, at no pressure. Most compositions were cooled more slowly, but those like this one then tend to crystallise. 2 more of this film's cells were dropped for beginning to crystallise. r²SCAN relaxed the cells to zero pressure, though a cube keeps a shear stress of about 1 GPa, and aged them: it put a vacancy (neutral, and +2) or a proton at each O, or a hydride beside each metal atom, relaxed, undid that and relaxed again, and kept any form that was over 0.04 eV lower with no O–O or metal–metal bond. A wider search can still find lower ones. A sputtered or ALD film isn't made so, and its structure may differ.", "known_errors": "At three sites in r²SCAN with a whole hole, a 3×3×3 mesh in place of the four k-points changed the cross-section by 1% on average, and moved the edge and peaks by at most 0.1 eV, though a faint peak can come or go. No larger cell was tried, and no second code has repeated a spectrum.", "lab_check": "Six measured peaks of crystalline β-Ga₂O₃, In₂O₃ and Mg(OH)₂ were compared with our nearest ones. On the scale that we had fixed beforehand, from the highest peaks of ZnO and MgO, r²SCAN's with a whole hole were 1.0 eV off on average, or 30% of the peaks' spacing, which misses our bar of 15%. That matched different peaks of MgO, so after seeing the spectra we set the scale here on ZnO alone. On it the miss is 0.5 eV (15%) with a whole hole in either functional, which is no fresh test. Half a hole does as well on the oxides, but gives no separate first peak in the hydroxide. The heights weren't checked, and we found no measured spectrum of a film like these or of a defect.", "series": "O K edges: added H atoms in amorphous In–Zn oxide (In:Zn = 1:5)", "cell": {"name": "cell 5, site 81", "atoms_with_no_defect": "In12 Zn60 O78", "side_Å": 12.18, "film's_density_g/cm³": 5.92}, "charge": "+1", "hydrogen_is": "a hydroxyl", "atoms_within_4_Å_of_the_defect_or_described_below,_by_their_numbers_in_this_cell,_xyz_in_Å": "H 150: 0.00 0.00 0.00; O 81: -0.91 -0.11 0.40; O 133: 1.38 -0.03 -0.83; Zn 63: 0.93 1.68 -1.19; Zn 12: -1.21 -2.07 -0.06; Zn 21: -1.05 0.41 2.32; Zn 53: 1.17 -1.79 -1.61; Zn 35: -2.63 0.92 -0.11; Zn 18: 1.06 -2.03 1.85; Zn 45: 2.97 -0.13 0.31; O 100: -0.10 2.13 2.11; Zn 26: -0.80 -0.33 -2.88; O 121: -0.73 -2.16 -1.98; O 76: 2.20 -0.47 2.16; O 103: 1.60 -2.70 0.07; Zn 58: 1.76 1.48 2.20; O 82: -2.52 0.04 -1.94; O 107: -0.82 -2.49 1.82; O 118: -0.22 1.80 -2.76; Zn 64: -0.67 3.31 0.69; O 74: 2.90 1.82 0.64; O 137: -3.07 0.34 1.90; O 116: 0.71 3.51 -0.71; O 84: -2.42 2.88 -0.07; O 126: -0.28 -0.50 3.87; O 138: -3.18 -2.34 -0.04", "about_this_form": ["A wider search in r²SCAN has since found a lower form at this site and charge.", "The film doesn't go back once this defect is undone, so its changes include a lasting rearrangement."], "O": "atom 81", "is": "a hydroxyl's O", "neighbours_(and_how_many_O_each_metal_has)": "Zn at 1.99 Å (4 O), Zn at 2.04 Å (4 O), Zn at 2.07 Å (5 O); H at 0.999 Å", "from_the_defect_Å": 1.0, "in_the_perfect_film": "Zn at 1.95 Å (4 O), Zn at 1.99 Å (4 O), Zn at 1.99 Å (4 O), Zn at 2.05 Å (5 O)", "moved_from_there_Å": 0.35, "initial-state_shift_in_r²SCAN_eV": 0.27, "of_which_the_change_from_the_perfect_film_eV": 0.39, "absorption_in_the_perfect_film": {"cross-section_in_Mb_at_every_0.5_eV_from_528_eV": {"r²SCAN, whole hole": "0.00 0.00 0.00 0.00 0.00 0.01 0.04 0.10 0.20 0.36 0.59 0.85 1.07 1.14 1.12 1.03 0.81 0.66 0.67 0.74 0.73 0.61 0.50 0.45 0.44 0.46 0.44 0.44 0.47 0.49 0.46 0.45 0.46 0.47 0.44 0.44 0.46 0.44 0.46 0.49 0.46", "r²SCAN, half a hole": "0.00 0.00 0.00 0.00 0.02 0.04 0.09 0.16 0.25 0.39 0.58 0.77 0.93 1.10 1.26 1.18 0.96 0.84 0.89 0.97 0.90 0.72 0.62 0.59 0.58 0.55 0.53 0.55 0.56 0.56 0.55 0.57 0.58 0.54 0.53 0.53 0.51 0.53 0.56 0.54 0.51", "LAK, whole hole": "0.00 0.00 0.00 0.00 0.00 0.01 0.04 0.11 0.21 0.37 0.61 0.87 1.08 1.13 1.09 0.97 0.74 0.62 0.64 0.71 0.70 0.59 0.48 0.44 0.42 0.43 0.43 0.42 0.45 0.47 0.45 0.43 0.44 0.46 0.43 0.44 0.45 0.43 0.45 0.47 0.45"}, "peaks_in_eV_(and_Mb)": {"r²SCAN, whole hole": "534.5 (1.15), 537.7 (0.75), 542.4 (0.49)", "r²SCAN, half a hole": "535.1 (1.26), 537.5 (0.97), 543.8 (0.58), 547.0 (0.56)", "LAK, whole hole": "534.4 (1.14), 537.7 (0.72), 542.4 (0.47)"}, "edge_eV": {"r²SCAN, whole hole": 532.18, "r²SCAN, half a hole": 532.0, "LAK, whole hole": 532.15}, "mean_energy_eV": {"r²SCAN, whole hole": 538.9, "r²SCAN, half a hole": 539.06, "LAK, whole hole": 538.86}}, "absorption_with_the_defect": {"cross-section_in_Mb_at_every_0.5_eV_from_528_eV": {"r²SCAN, whole hole": "0.00 0.00 0.00 0.00 0.00 0.00 0.00 0.01 0.02 0.05 0.11 0.20 0.37 0.61 0.82 0.87 0.87 0.82 0.72 0.71 0.78 0.86 1.00 1.22 1.32 1.06 0.75 0.60 0.63 0.70 0.70 0.63 0.50 0.42 0.43 0.44 0.44 0.45 0.46 0.44 0.40", "r²SCAN, half a hole": "0.00 0.00 0.00 0.00 0.00 0.00 0.01 0.02 0.05 0.08 0.14 0.22 0.37 0.55 0.66 0.76 0.85 0.80 0.68 0.65 0.73 0.80 0.79 0.76 0.91 1.13 1.18 1.09 1.06 1.06 1.03 0.89 0.70 0.62 0.59 0.56 0.57 0.58 0.56 0.51 0.48", "LAK, whole hole": "0.00 0.00 0.00 0.00 0.00 0.00 0.00 0.01 0.02 0.05 0.10 0.18 0.34 0.58 0.80 0.87 0.87 0.83 0.72 0.70 0.77 0.85 0.99 1.22 1.31 1.05 0.72 0.55 0.56 0.65 0.68 0.64 0.53 0.42 0.41 0.44 0.44 0.45 0.46 0.44 0.40"}, "peaks_in_eV_(and_Mb)": {"r²SCAN, whole hole": "535.9 (0.87), 539.9 (1.33), 542.7 (0.71), 546.9 (0.46)", "r²SCAN, half a hole": "536.1 (0.85), 538.7 (0.81), 540.8 (1.19)", "LAK, whole hole": "535.9 (0.87), 539.9 (1.32), 542.9 (0.68), 547.0 (0.46)"}, "edge_eV": {"r²SCAN, whole hole": 533.67, "r²SCAN, half a hole": 533.61, "LAK, whole hole": 533.74}, "mean_energy_eV": {"r²SCAN, whole hole": 540.04, "r²SCAN, half a hole": 540.61, "LAK, whole hole": 540.05}}, "change_from_the_perfect_film_eV": {"edge": {"r²SCAN, whole hole": 1.5, "r²SCAN, half a hole": 1.61, "LAK, whole hole": 1.59}, "mean energy": {"r²SCAN, whole hole": 1.14, "r²SCAN, half a hole": 1.55, "LAK, whole hole": 1.19}}, "run_times": ["r²SCAN ground state, with core levels and field gradients, in VASP, 2 runs (150 to 151 atoms): 380 to 383 s each on 16 vCPUs (Intel Xeon).", "r²SCAN single point with a core hole, and its absorption at that density, in VASP, 2 runs (150 to 151 atoms): 1,294 to 1,545 s each on 16 vCPUs (AMD EPYC, Intel Xeon).", "r²SCAN single point with half a core hole, and its absorption at that density, in VASP, 2 runs (150 to 151 atoms): 1,005 to 1,167 s each on 16 vCPUs (Intel Xeon).", "LAK single point with a core hole, and its absorption at that density, in VASP, 2 runs (150 to 151 atoms): 1,372 to 1,756 s each on 16 vCPUs (AMD EPYC, Intel Xeon).", "LAK ground state, with core levels and field gradients, in VASP, 2 runs (150 to 151 atoms): 424 to 491 s each on 16 vCPUs (Intel Xeon)."]}